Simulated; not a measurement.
{"formula": "BaPt2In", "space_group": "R-3m", "property": "plasma frequency and Fermi velocity", "method": {"name": "r²SCAN", "program": "The DFT code and BoltzTraP2 26.3.1", "known_error": "In our tests on 28 metals, its plasma frequencies missed the measured ones by 13% in the median and were mostly too high, most of all in the magnets Fe and FeSn, at 1.7 and 2.6 times the measured."}, "notes": ["BoltzTraP2 interpolated the bands from 4039 irreducible k-points. The sums over the Fermi surface are at 300 K, without spin–orbit coupling. The plasma frequency is Drude's, unscreened. All electrons are taken to have one mean free path λ, which isn't calculated. Correlations that make electrons heavier are left out."], "structure": {"cell": {"a": 4.654, "c": 16.578}, "sites": [["Ba", "3a", 0, 0, 0], ["Pt", "6c", 0, 0, 0.1947], ["In", "3b", 0, 0, 0.5]], "relaxed_in": "r²SCAN", "starting_structure": "a calculated one from the Alexandria database"}, "values": {"plasma_frequency_eV": 4.75, "rms_fermi_velocity_1e5_m_per_s": 7.75, "resistivity_times_mean_free_path_1e-16_ohm_m2": 17.9, "lowest_plasma_frequency_eV": 2.06, "highest_plasma_frequency_eV": 5.63, "resistivity_times_mean_free_path_along_best_axis_1e-16_ohm_m2": 13.1, "resistivity_times_mean_free_path_along_worst_axis_1e-16_ohm_m2": 68.7}, "ground_state": {"method": "r²SCAN", "program": "dft", "energy_above_hull_meV_per_atom": 27, "magnetic_order": "none"}, "notes_on_the_results": {"notes": ["The plasma frequency is 5.63 eV in the ab plane and 2.06 along c, with a root mean square of 4.75. On their own k-mesh, these sums have 0.37 states per eV and atom at the Fermi level.", "The resistivity times λ is 13.1 × 10⁻¹⁶ Ω m² in the ab plane and 68.7 along c, with a harmonic mean of 17.9."]}, "run_times": {"this_property": ["r²SCAN single point with band energies, 6 runs (4 atoms, 500 k-points): from 11 s (bands at 208 k-points) to 19 s (bands at 320 k-points) on 4 vCPUs (AMD EPYC), summing to 92 s.", "r²SCAN single point with band energies, 4 runs (4 atoms, 500 k-points): from 8 s (bands at 550 k-points) to 16 s (bands at 2,019 k-points) on 16 vCPUs, summing to 50 s.", "BoltzTraP2, band interpolation and Boltzmann transport, 4 runs (4 atoms, 3 bands): from 6 s (80 irreducible k-points) to 17 s (1,465 irreducible k-points) on 4 vCPUs (AMD EPYC), summing to 37 s.", "BoltzTraP2, band interpolation and Boltzmann transport (4 atoms, 3 bands, 4,039 irreducible k-points): 61 s on 32 vCPUs (AMD EPYC).", "Together these used 54 vCPU-minutes."]}}